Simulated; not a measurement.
{"formula": "ZrO2", "space_group": "P2_1/c", "property": "a dopant's or impurity's charge states, levels and formation energy", "of": {"defect": "Ni on Zr's site"}, "series": ["Guests on Zr's site in ZrO2 (P2_1/c)", "Ni on Zr's site in different crystals"], "results": {"r²SCAN": {"method": {"name": "r²SCAN supercell at one k-point, searched from several starting structures in PBEsol, corrected for its size, and set against HSE06's band edges, with the energies of the states that are stable or nearly so from a larger supercell of 144 atoms", "program": "VASP 6.6.1 for the supercells and the alignment of the band edges, and our DFT code for the host's permittivities, gap in HSE06 and competing phases, with our own scripts for the search, the relaxations and the size correction", "known_error": "As it's run here, against 45 measured levels of 3d metals on a site (19 in Si or Ge), this method was 0.21 eV off on average, or 17% of the gap (101% at worst), and mostly too high, where guessing mid-gap is 24% off. Any that it didn't find in the gap (8) count as at its edge. That missed our pass mark, since it often mistook the change from one guest to another. As it's run here, 30 levels of 3d metals were 0.19 eV from measured ones on average, or 22% of their mean depth, and mostly too high. Any that it didn't find in the gap (1) count as at its edge. The tests of the method as it's run here weren't blind: the calculation, and our rules for which values count, were refined after results on those cases had been seen, though nothing was fitted to them. With earlier builds and no larger supercell, a blind test passed our mark on 28 levels of Ti to Cu, nearly all in tetrahedral semiconductors, whose depths were 0.18 eV from measured ones on average (21% of the mean depth), though both in gaps of over 3.5 eV were 0.8 eV too high. Formation energies were checked only for 8 interstitial 3d metals in Si, and were 0.43 eV (16%) from measured ones on average, and mostly too low.", "formation_energies": "They are VASP's, all lowered by 0.11 eV, which is our DFT code's difference from it on single points at a charge of −2, each with its own elements. That is because VASP's PAW files here are lighter."}, "values": {"host_band_gap_in_HSE06_eV": 5.21, "stable_charges": [2, 0, -1, -2, -3], "transition_levels": [{"charges": "+2/0", "above_valence_band_eV": 0.9, "below_conduction_band_eV": 4.31}, {"charges": "0/-1", "above_valence_band_eV": 1.53, "below_conduction_band_eV": 3.68}, {"charges": "-1/-2", "above_valence_band_eV": 1.88, "below_conduction_band_eV": 3.33}, {"charges": "-2/-3", "above_valence_band_eV": 4.89, "below_conduction_band_eV": 0.32}], "formation_energy_with_fermi_level_at_valence_band_top_eV": {"+2": 1.06, "+1": 2.31, "0": 2.85, "-1": 4.38, "-2": 6.26, "-3": 11.14, "-4": 16.54}, "formation_energy_with_fermi_level_in_mid_gap_eV": 1.05, "growth_for_these_energies": {"favours_the_defect": "most", "chemical_potentials_from_elements_at_0_K_eV": {"Ni": -1.31, "Zr": -9.04}, "in_equilibrium_with": ["O₂ gas at 1000 K and 1 bar", "solid NiO from the Materials Project"]}, "unpaired_electrons": {"+2": 0, "0": 0, "-1": 1, "-2": 2, "-3": 1}, "capture_of_a_carrier": {"charge_before": -1, "captures": "electron", "zero_phonon_line_eV": 3.33, "relaxation_energy_eV": 1.01, "mean_phonon_energy_meV": 69, "huang_rhys_factor": 14.6, "classical_barrier_to_nonradiative_capture_eV": 1.32, "emission_peak_if_radiative_eV": 2.31, "emission_width_at_300_K_eV": 0.67}, "further_charges_may_be_stable": true}, "bader_charges": {"method": "Bader's partition of r²SCAN's density in our DFT code, on VASP's structures and spins, in units of e. They are usually much smaller than formal charges.", "by_the_cell's_charge": {"+2": {"guest": 1.59, "atom_that_it_replaces": 2.69, "nearest_neighbours": [{"element": "O", "count": 6, "mean_charge": -1.07, "in_the_perfect_crystal": -1.34}]}, "0": {"guest": 1.56, "atom_that_it_replaces": 2.69, "nearest_neighbours": [{"element": "O", "count": 6, "mean_charge": -1.18, "in_the_perfect_crystal": -1.34}]}, "−1": {"guest": 1.47, "atom_that_it_replaces": 2.69, "nearest_neighbours": [{"element": "O", "count": 6, "mean_charge": -1.25, "in_the_perfect_crystal": -1.34}]}, "−2": {"guest": 1.33, "atom_that_it_replaces": 2.69, "nearest_neighbours": [{"element": "O", "count": 6, "mean_charge": -1.31, "in_the_perfect_crystal": -1.34}]}, "−3": {"guest": 0.83, "atom_that_it_replaces": 2.69, "nearest_neighbours": [{"element": "O", "count": 4, "mean_charge": -1.31, "in_the_perfect_crystal": -1.34}]}}}, "second_code": {"method": "Our DFT code repeated the stable states in r²SCAN as single points on VASP's structures and spins, with its own PAW files and its own energies of the elements. It then searched each for a lower electronic state, with the spin free and the atoms held. The structures, the band edges, any change in a larger supercell and any hydrogen-like estimate are taken from the first calculation, so those aren't checked.", "levels_above_valence_band": {"(+2/0)": {"VASP_eV": 0.9, "dft_eV": 0.93, "difference_as_percent_of_the_gap": 0.6}, "(0/−1)": {"VASP_eV": 1.53, "dft_eV": 1.54, "difference_as_percent_of_the_gap": 0.2}, "(−1/−2)": {"VASP_eV": 1.88, "dft_eV": 1.88, "difference_as_percent_of_the_gap": 0.0}, "(−2/−3)": {"VASP_eV": 4.89, "dft_eV": 4.94, "difference_as_percent_of_the_gap": 1.0}}, "formation_energy_from_the_elements_in_mid_gap": {"VASP_eV": 8.89, "dft_eV": 8.79, "difference_as_percent": -1.2}, "search_by_charge": {"+2": "It found no state more than 0.05 eV lower.", "0": "It found no state more than 0.05 eV lower.", "−1": "It found no state more than 0.05 eV lower.", "−2": "It found no state more than 0.05 eV lower.", "−3": "It found no state more than 0.05 eV lower."}}, "g0w0": {"method": "Our DFT code ran G₀W₀ from r²SCAN, without spin–orbit coupling, on the host's own cell, with a k-mesh of 3×3×3, and on the defect's closed shells, with the supercell's 72 sites and one k-point. A closed shell's quasiparticle gives the level with the atoms held, and our own code corrects that for the cell's size, taking its charge as a point. VASP's energy of the relaxation that follows is added where an electron leaves, and subtracted where one arrives. A level that takes several electrons at once is the mean of its steps. These levels weren't converged in the cell's size or checked against measurements, and a d or f level can depend strongly on the functional from which G₀W₀ starts.", "host's_gap_eV": 5.5, "levels": {"(+2/0)": {"r²SCAN's_level_as_percent_of_HSE06's_gap": 17, "no_value_in_G₀W₀": "Some of the charge went to a band."}, "(0/−1)": {"r²SCAN's_level_as_percent_of_HSE06's_gap": 29, "G₀W₀'s_level_above_its_valence_band_eV": 1.61, "as_percent_of_its_gap": 29, "steps": [{"from_charge": 0, "to_charge": -1, "G₀W₀'s_level_with_the_atoms_held_eV": 2.44, "r²SCAN's_relaxation_energy_eV": 0.87, "change_in_a_larger_supercell_eV": 0.04}]}}}}, "HSE06": {"method": {"name": "HSE06 supercell at one k-point, with the atoms relaxed from where r²SCAN left them after a search in PBEsol, and also from where the other hybrid did, and corrected for its size, with r²SCAN's changes of energy in a larger supercell of 144 atoms", "program": "Our DFT code, after the semilocal runs in VASP 6.6.1, with our own scripts for the search, the relaxations and the size correction", "known_error": "As it's run here, against 45 measured levels of 3d metals on a site (19 in Si or Ge), this method was 0.18 eV off on average, or 16% of the gap (101% at worst), where guessing mid-gap is 24% off. Any that it didn't find in the gap (7) count as at its edge. That missed our pass mark, since it often mistook the change from one guest to another. As it's run here, 30 levels of 3d metals were 0.18 eV from measured ones on average, or 21% of their mean depth. Any that it didn't find in the gap (5) count as at its edge. The tests of the method as it's run here weren't blind: the calculation, and our rules for which values count, were refined after results on those cases had been seen, though nothing was fitted to them."}, "values": {"host_band_gap_eV": 5.29, "stable_charges": [2, 1, -1, -2, -3], "transition_levels": [{"charges": "+2/+1", "above_valence_band_eV": 0.74, "below_conduction_band_eV": 4.54}, {"charges": "+1/-1", "above_valence_band_eV": 1.19, "below_conduction_band_eV": 4.09}, {"charges": "-1/-2", "above_valence_band_eV": 1.38, "below_conduction_band_eV": 3.91}, {"charges": "-2/-3", "above_valence_band_eV": 5.17, "below_conduction_band_eV": 0.11}], "capture_of_a_carrier": {"charge_before": -1, "captures": "electron", "zero_phonon_line_eV": 3.91, "relaxation_energy_eV": 1.22, "mean_phonon_energy_meV": 73, "huang_rhys_factor": 16.8, "classical_barrier_to_nonradiative_capture_eV": 1.48, "emission_peak_if_radiative_eV": 2.69, "emission_width_at_300_K_eV": 0.74}, "further_charges_may_be_stable": true}}, "DD-RSH-CAM": {"method": {"name": "DD-RSH-CAM supercell at one k-point, with the atoms relaxed from where r²SCAN left them after a search in PBEsol, and also from where the other hybrid did, and corrected for its size, with r²SCAN's changes of energy in a larger supercell of 144 atoms", "program": "Our DFT code, after the semilocal runs in VASP 6.6.1, with our own scripts for the search, the relaxations and the size correction", "known_error": "As it's run here, against 42 measured levels of 3d metals on a site (19 in Si or Ge), this method was 0.23 eV off on average, or 19% of the gap (89% at worst), where guessing mid-gap is 24% off. Any that it didn't find in the gap (7) count as at its edge. That missed our pass mark, since it often mistook the change from one guest to another. It gave no value for 3 more. As it's run here, 27 levels of 3d metals were 0.44 eV from measured ones on average, or 51% of their mean depth. We count that as a miss. Any that it didn't find in the gap (7) count as at its edge. It gave no value for 3 more, which may be the harder ones. The tests of the method as it's run here weren't blind: the calculation, and our rules for which values count, were refined after results on those cases had been seen, though nothing was fitted to them."}, "values": {"host_band_gap_eV": 6.33, "stable_charges": [2, 1, -2], "transition_levels": [{"charges": "+2/+1", "above_valence_band_eV": 1.19, "below_conduction_band_eV": 5.13}, {"charges": "+1/-2", "above_valence_band_eV": 1.87, "below_conduction_band_eV": 4.46}], "further_charges_may_be_stable": true}}}, "agreement": "The functionals r²SCAN, HSE06 and DD-RSH-CAM agree that this defect can turn positive (a donor level) or negative (an acceptor level), but not on its charges: in r²SCAN it is stable at a charge of +2, 0, −1, −2 and −3; in HSE06 at +2, +1, −1, −2 and −3; in DD-RSH-CAM at +2, +1 and −2. A level counts here however deep it is, and needn't dope the crystal. Further charges may be stable in each. Of the levels that can be compared, (−1/−2) differs most: r²SCAN and HSE06 put it 36% and 26% of the way up their gaps, and differ by 10% of the gap. These results aren't independent: the hybrids start from r²SCAN's structures and spins, or from each other's, and try no other charge, and r²SCAN takes HSE06's band edges. At a charge of +2 their spins differ, with a net moment of 0 μB in r²SCAN, 0 μB in HSE06 and 4 μB in DD-RSH-CAM. At a charge of +1 their spins differ, with a net moment of 1 μB in r²SCAN, 1 μB in HSE06 and 3 μB in DD-RSH-CAM. At a charge of 0 their spins differ, with a net moment of 0 μB in r²SCAN, 2 μB in HSE06 and 4 μB in DD-RSH-CAM.", "formation_energy_from_the_elements_in_mid_gap": {"about": "The guest comes from its element at 0 K, and any atom that it replaces returns to its own, so no compound limits their chemical potentials. The Fermi level is in the middle of HSE06's gap, and each method has its own lowest charge there. The elements have r²SCAN's structures and magnetic orders in each method, but for weak moments and moves worth under 0.05 eV, and any change that r²SCAN found in a larger supercell is added in each. Unless it's noted otherwise, the r²SCAN and rev-vdW-DF2 values are VASP's, shifted by our DFT code's difference from it on single points in r²SCAN. The HSE06 value comes from the same code and supercells as its levels, with no dispersion forces. The rev-vdW-DF2 value comes from single points in VASP on r²SCAN's structures and spins, at each charge within 0.5 eV of the lowest in r²SCAN. HSE06's and rev-vdW-DF2's formation energies haven't been checked against measurements. HSE06's value rests on elemental Ni and Zr, and a hybrid is poorly suited to a magnetic metal.", "r²SCAN": {"program": "VASP, shifted towards our DFT code", "charge": -2, "energy_eV": 8.79}, "HSE06": {"program": "our DFT code", "charge": -2, "energy_eV": 7.97, "by_charge_with_fermi_level_at_valence_band_top_eV": {"+2": 8.76, "+1": 9.5, "−1": 11.88, "−2": 13.26, "−3": 18.44}}, "rev-vdW-DF2": {"program": "VASP, shifted towards our DFT code", "charge": -2, "energy_eV": 9.06}, "agreement": {"on_the_sign": "they agree", "spread_eV": 1.09, "spread_as_percent_of_the_mean_size": 13}}, "explaining_quantities": {"about": "These are for the first supercell, and the charges that came out stable, except those whose energy is only an estimate. Each functional relaxes from the last one's structure, and stops once it's predicted to gain under 8 meV more (16 in r²SCAN, after its first step), so distances may be a few hundredths of an Å off its own minimum, or still the last one's. One k-point can split bonds that should be equal, by as much as 6% for a soft centre in a narrow gap, and so a splitting of that size doesn't show a real distortion. A guest's move off its site may be false too. Orbitals are Kohn–Sham ones at the supercell's one k-point, which misses the band edges, and count from that functional's own valence-band top with no correction for the cell's charge, so they aren't transition levels. The nearest atoms needn't all be bonded.", "host_band_edges_on_r²SCAN's_structure_with_the_mean_potentials_aligned": {"r²SCAN": {"valence_band_top_eV": 0.0, "conduction_band_bottom_eV": 4.15}, "HSE06": {"valence_band_top_eV": -0.7, "conduction_band_bottom_eV": 4.51}}, "host_static_permittivity_in_r²SCAN_principal_values": [16.5, 21.0, 22.8], "r²SCAN": {"moments_and_shares": "within VASP's atomic spheres", "nearest_atoms_of_the_replaced_atom_Å": {"O": [2.06, 2.07, 2.15, 2.16, 2.17, 2.26, 2.26]}, "by_charge": {"+2": {"no_atom_moved_in_this_functional": true, "nearest_atoms_Å": {"O": [1.85, 1.87, 1.88, 1.9, 1.98, 2.01, 2.65]}, "guest_off_its_site_Å": 0.43, "largest_move_of_a_host_atom_Å": 1.04, "the_cell's_moment_μB": 0, "highest_filled_orbital": {"eV": -0.07, "percent_on_the_guest": 2}, "lowest_empty_orbital": {"eV": 1.29, "percent_on_the_guest": 55}}, "0": {"no_atom_moved_in_this_functional": true, "nearest_atoms_Å": {"O": [1.85, 1.87, 1.97, 2.0, 2.0, 2.14, 2.93]}, "guest_off_its_site_Å": 0.34, "largest_move_of_a_host_atom_Å": 0.35, "the_cell's_moment_μB": 0, "highest_filled_orbital": {"eV": 0.01, "percent_on_the_guest": 0}, "lowest_empty_orbital": {"eV": 1.19, "percent_on_the_guest": 54}}, "-1": {"no_atom_moved_in_this_functional": true, "nearest_atoms_Å": {"O": [1.87, 1.89, 2.01, 2.14, 2.15, 2.22, 2.91]}, "guest_off_its_site_Å": 0.35, "largest_move_of_a_host_atom_Å": 0.32, "the_cell's_moment_μB": 1, "moment_on_the_guest_μB": 0.94, "highest_filled_orbital": {"eV": 0.36, "percent_on_the_guest": 38}, "lowest_empty_orbital": {"eV": 1.24, "percent_on_the_guest": 50}}, "-2": {"no_atom_moved_in_this_functional": true, "nearest_atoms_Å": {"O": [1.97, 2.01, 2.09, 2.18, 2.24, 2.34, 2.8]}, "guest_off_its_site_Å": 0.28, "largest_move_of_a_host_atom_Å": 0.27, "the_cell's_moment_μB": 2, "moment_on_the_guest_μB": 1.67, "highest_filled_orbital": {"eV": 0.85, "percent_on_the_guest": 83}, "lowest_empty_orbital": {"eV": 3.91, "percent_on_the_guest": 78}}, "-3": {"nearest_atoms_Å": {"O": [1.92, 1.95, 2.02, 2.14, 3.04, 3.05], "Zr": [2.83]}, "guest_off_its_site_Å": 0.85, "largest_move_of_a_host_atom_Å": 0.3, "the_cell's_moment_μB": 1, "moment_on_the_guest_μB": 0.96, "highest_filled_orbital": {"eV": 3.17, "percent_on_the_guest": 92}, "lowest_empty_orbital": {"eV": 4.36, "percent_on_the_guest": 1}}}}, "HSE06": {"moments_and_shares": "Hirshfeld's and Voronoi's, in our DFT code", "nearest_atoms_of_the_replaced_atom_Å": {"O": [2.06, 2.06, 2.15, 2.15, 2.17, 2.26, 2.27]}, "by_charge": {"+2": {"nearest_atoms_Å": {"O": [1.85, 1.85, 1.86, 1.88, 1.96, 1.98, 2.62]}, "guest_off_its_site_Å": 0.44, "largest_move_of_a_host_atom_Å": 1.03, "the_cell's_moment_μB": 0, "highest_filled_orbital": {"eV": -0.09, "percent_on_the_guest": 0}, "lowest_empty_orbital": {"eV": 2.66, "percent_on_the_guest": 50}}, "+1": {"nearest_atoms_Å": {"O": [1.86, 1.92, 1.92, 1.95, 1.97, 2.43, 2.73]}, "guest_off_its_site_Å": 0.42, "largest_move_of_a_host_atom_Å": 1.12, "the_cell's_moment_μB": 1, "moment_on_the_guest_μB": 0.95, "highest_filled_orbital": {"eV": -0.07, "percent_on_the_guest": 2}, "lowest_empty_orbital": {"eV": 2.61, "percent_on_the_guest": 49}}, "-1": {"nearest_atoms_Å": {"O": [1.86, 1.87, 2.0, 2.15, 2.16, 2.22, 2.91]}, "guest_off_its_site_Å": 0.34, "largest_move_of_a_host_atom_Å": 0.33, "the_cell's_moment_μB": 1, "moment_on_the_guest_μB": 1.02, "highest_filled_orbital": {"eV": 0.02, "percent_on_the_guest": 8}, "lowest_empty_orbital": {"eV": 2.41, "percent_on_the_guest": 46}}, "-2": {"nearest_atoms_Å": {"O": [1.98, 2.02, 2.11, 2.2, 2.24, 2.35, 2.79]}, "guest_off_its_site_Å": 0.26, "largest_move_of_a_host_atom_Å": 0.27, "the_cell's_moment_μB": 2, "moment_on_the_guest_μB": 1.74, "highest_filled_orbital": {"eV": 0.29, "percent_on_the_guest": 22}, "lowest_empty_orbital": {"eV": 5.48, "percent_on_the_guest": 4}}, "-3": {"nearest_atoms_Å": {"O": [1.95, 1.99, 2.06, 2.18, 3.03, 3.05], "Zr": [2.88]}, "guest_off_its_site_Å": 0.82, "largest_move_of_a_host_atom_Å": 0.29, "the_cell's_moment_μB": 1, "moment_on_the_guest_μB": 0.95, "highest_filled_orbital": {"eV": 3.14, "percent_on_the_guest": 87}, "lowest_empty_orbital": {"eV": 5.49, "percent_on_the_guest": 0}}}}, "DD-RSH-CAM": {"moments_and_shares": "Hirshfeld's and Voronoi's, in our DFT code", "nearest_atoms_of_the_replaced_atom_Å": {"O": [2.05, 2.07, 2.14, 2.14, 2.16, 2.27, 2.29]}, "by_charge": {"+2": {"nearest_atoms_Å": {"O": [1.94, 1.94, 1.95, 1.98, 2.0, 2.02, 2.68]}, "guest_off_its_site_Å": 0.45, "largest_move_of_a_host_atom_Å": 1.13, "the_cell's_moment_μB": 4, "moment_on_the_guest_μB": 2.42, "highest_filled_orbital": {"eV": -0.12, "percent_on_the_guest": 0}, "lowest_empty_orbital": {"eV": 3.48, "percent_on_the_guest": 2}}, "+1": {"nearest_atoms_Å": {"O": [1.86, 1.9, 1.92, 1.96, 2.15, 2.33, 2.8]}, "guest_off_its_site_Å": 0.48, "largest_move_of_a_host_atom_Å": 1.2, "the_cell's_moment_μB": 3, "moment_on_the_guest_μB": 2.4, "highest_filled_orbital": {"eV": -0.04, "percent_on_the_guest": 0}, "lowest_empty_orbital": {"eV": 4.77, "percent_on_the_guest": 76}}, "-2": {"nearest_atoms_Å": {"O": [2.0, 2.04, 2.13, 2.23, 2.24, 2.34, 2.76]}, "guest_off_its_site_Å": 0.24, "largest_move_of_a_host_atom_Å": 0.26, "the_cell's_moment_μB": 2, "moment_on_the_guest_μB": 1.84, "highest_filled_orbital": {"eV": 0.05, "percent_on_the_guest": 2}, "lowest_empty_orbital": {"eV": 6.54, "percent_on_the_guest": 0}}}}}, "structure": {"host": {"relaxed_in": "r²SCAN", "relaxed_by": "our DFT code", "cell": {"a": 5.153, "b": 5.225, "c": 5.33, "beta": 99.41}, "sites": [["Zr", "4e", 0.2239, 0.0421, 0.2903], ["O", "4e", 0.0504, 0.7427, 0.5221], ["O", "4e", 0.4311, 0.167, 0.6554]], "starting_structure": "a measured one from the Crystallography Open Database"}, "defect_in_r²SCAN": {"supercell_vectors_Å": [[6.014, -5.225, -5.27], [6.014, 5.225, -5.27], [3.43, 0.0, 10.51]], "the_16_nearest_atoms_from_the_guest_by_charge_Å": {"+2": [["O", 0.34, 1.4, -1.16], ["O", -0.91, -1.32, 0.97], ["O", 0.79, 0.9, 1.45], ["O", 1.72, -0.82, -0.02], ["O", -0.64, -1.05, -1.55], ["O", -1.49, 1.21, 0.6], ["O", -0.9, 1.47, -2.01], ["Zr", 2.56, -0.17, 1.88], ["Zr", -2.57, -0.17, 1.92], ["Zr", -2.13, -2.34, -0.7], ["Zr", -0.34, 2.44, 2.28], ["O", 1.41, -1.67, 2.64], ["O", -3.38, -0.94, 0.1], ["Zr", -2.13, 2.91, -0.72], ["Zr", -0.26, -2.84, 2.34], ["Zr", -1.7, -0.19, -3.35]], "0": [["O", 0.65, 0.72, 1.58], ["O", 1.6, -0.95, 0.01], ["O", -1.06, -1.38, 0.91], ["O", 0.95, 1.49, -0.93], ["O", -1.55, 1.13, 0.59], ["O", -0.75, -1.17, -1.62], ["O", -1.42, 1.37, -2.16], ["Zr", 2.43, -0.34, 1.92], ["Zr", -0.54, 2.29, 2.29], ["Zr", -2.77, -0.35, 1.93], ["Zr", -2.27, -2.41, -0.73], ["O", 1.22, -1.84, 2.64], ["Zr", -2.29, 2.69, -0.76], ["O", -3.53, -1.02, 0.07], ["Zr", 0.29, 2.23, -2.92], ["O", 3.49, 1.22, 0.68]], "-1": [["O", 1.6, -0.96, 0.0], ["O", 0.67, 0.74, 1.6], ["O", -1.56, 1.12, 0.59], ["O", -1.2, -1.49, 0.95], ["O", 1.01, 1.61, -1.01], ["O", -0.77, -1.25, -1.66], ["O", -1.41, 1.35, -2.16], ["Zr", 2.41, -0.34, 1.9], ["Zr", -0.53, 2.27, 2.28], ["Zr", -2.76, -0.35, 1.9], ["Zr", -2.29, -2.43, -0.73], ["O", 1.2, -1.85, 2.62], ["Zr", -2.29, 2.66, -0.76], ["Zr", 0.32, 2.24, -2.91], ["O", -3.56, -1.01, 0.02], ["O", 3.48, 1.23, 0.66]], "-2": [["O", 1.67, -1.03, 0.06], ["O", 0.67, 0.74, 1.75], ["O", 1.0, 1.58, -0.94], ["O", -1.21, -1.51, 0.99], ["O", -1.73, 1.19, 0.77], ["O", -0.8, -1.39, -1.71], ["O", -1.42, 1.26, -2.05], ["Zr", 2.37, -0.37, 1.94], ["Zr", -0.55, 2.22, 2.36], ["Zr", -2.76, -0.36, 1.95], ["Zr", -2.3, -2.47, -0.68], ["O", 1.18, -1.89, 2.68], ["Zr", -2.3, 2.62, -0.66], ["Zr", 0.3, 2.19, -2.83], ["O", -3.56, -1.03, 0.06], ["O", 3.47, 1.19, 0.73]], "-3": [["O", 0.87, 1.71, 0.11], ["O", -1.02, -1.51, -0.7], ["O", 1.5, -0.94, 0.98], ["O", -1.56, 1.16, -0.89], ["Zr", 0.15, 2.2, -1.78], ["O", -1.54, -1.62, 2.07], ["O", 1.38, 0.74, -2.62], ["O", 0.41, 0.71, 2.94], ["Zr", -2.09, -0.36, -2.25], ["O", -2.11, 1.32, 1.94], ["O", 1.89, -1.94, -1.61], ["Zr", 0.11, -2.98, -1.85], ["Zr", 2.05, -0.33, 2.89], ["Zr", -2.52, -2.5, 0.38], ["Zr", -2.49, 2.6, 0.39], ["Zr", 2.59, -2.51, 0.37]]}}}, "notes": {"on all the methods": ["Charges from +2 to −4 were calculated, in a supercell of 72 atoms whose images lie 9.6 Å apart. There, at one mean-value k-point, away from Γ, VASP relaxed 157 defect structures with PBEsol, and then, with r²SCAN, the best at each charge that the defect held. A relaxation stops, often at its first step in the second functional, once it is predicted to gain under 4 meV more in the first or 8 meV in the second (16 after its first step), and that gain is counted. One that runs out of steps may have up to 50 meV left. The size correction (after Kumagai and Oba) uses a static permittivity of 17 to 23 by axis. Of the structures in PBEsol, 60 began from random distortions, at charges of +2, +1, 0, −1, −2, −3 and −4, and ten of these came to no usable end. Where PBEsol left other forms near the best there, the lowest few were relaxed in r²SCAN too. Last, six in PBEsol began from the best structure of a nearby charge. That stage, with its finds carried to nearby charges, lowered the first supercell's own state by 0.50 eV at −3. Since the first supercell's size can decide between close structures, one more of them, at a charge of +2, was relaxed in r²SCAN in a larger one too. No clearly lower state came of that.", "The search didn't go past a charge of +2, at which two O are bonded to each other. Such a state can often take a further hole, so a higher charge may be stable.", "Only the nearest neighbours are listed, so longer bonds may be left out.", "Every value leaves out spin–orbit coupling, which in r²SCAN hardly changes the host's gap.", "The host was relaxed with its symmetry kept. On a coarser k-mesh that both codes took, VASP's gap with the supercell's PAW files differs from our DFT code's in HSE06 by +0.003 eV (+0.1%), and in DD-RSH-CAM by +0.014 eV (+0.2%).", "DD-RSH-CAM's share of exact exchange comes from the electronic permittivity in r²SCAN, and wasn't made self-consistent. Fitted to the screening in the random-phase approximation on r²SCAN's bands, its inverse range is 1.47 Å⁻¹.", "The search can still miss a lower structure. In 91 settled defects of a random sample, twelve further random starting structures at each charge that they held lowered the least energy at some Fermi level by over 0.1 eV in 11, in r²SCAN's first supercell. The median of those falls was 0.4 eV (17% of the gap), and the largest 1.9 eV. Counting unstable charges too, 27 of 424 states fell by over 0.1 eV. This record's values include no such further random structures.", "To scale any error here, 0.1 eV is 1.9% of this crystal's gap in HSE06. The tests and other runs of ours that the methods' notes cite mostly used earlier builds of the programs."], "on r²SCAN": ["At a charge of 0, HSE06's search found another spin lower, by up to 0.24 eV. That may not have been run or counted in r²SCAN, so its energy there may be too high, and a level wrong or missing.", "Aligned by the mean electrostatic potential, HSE06's valence-band top lies 0.70 eV below r²SCAN's, and its conduction-band bottom 0.36 eV above r²SCAN's, whose gap is 4.15 eV with the supercell's settings. Unless it is said below, a deep level stays put while those edges move, so its depth changes by that edge's shift.", "With r²SCAN, VASP also relaxed the states that are stable or nearly so in a larger supercell, of 144 atoms whose images lie 12.5 Å apart, and corrected them likewise. That changed their energies by +0.09 eV at +2, +0.10 eV at +1, +0.02 eV at 0, +0.06 eV at −1, +0.06 eV at −2, +0.09 eV at −3 and +0.09 eV at −4. The results include those changes, while the structures and the relaxation that follows a capture are the first cell's. Any other charge takes the change of the nearest one that was repeated. Counting from the valence-band top, the first cell alone gave (+2/0) at 0.93 eV; (0/−1) at 1.49 eV; (−1/−2) at 1.88 eV; (−2/−3) at 4.86 eV.", "The level (+2/0) takes more than one electron at once (negative U), and there the charge +1 lies 0.35 eV higher.", "At a charge of −2, with two unpaired electrons and 85% of the atoms' spin on one Ni, it has 6 O at 1.97 to 2.34 Å, where Zr had 7 O at 2.05 to 2.27 Å (of which 1 O is now 2.80 Å away), and lies 0.3 Å off the site. At a charge of −3, with one unpaired electron and 85% of the atoms' spin on one Ni, it has 4 O at 1.92 to 2.14 Å, where Zr had 7 O at 2.05 to 2.27 Å (of which 3 O are now 3.04 to 3.15 Å away), and lies 0.8 Å off the site. At a charge of −1, with one unpaired electron and 77% of the atoms' spin on one Ni, it has 6 O at 1.87 to 2.22 Å, where Zr had 7 O at 2.05 to 2.27 Å (of which 1 O is now 2.91 Å away), and lies 0.3 Å off the site. At a charge of 0, it has 6 O at 1.85 to 2.14 Å, where Zr had 7 O at 2.05 to 2.27 Å (of which 1 O is now 2.93 Å away), and lies 0.3 Å off the site. At a charge of +2, it has 6 O at 1.85 to 2.01 Å, where Zr had 7 O at 2.05 to 2.27 Å (of which 1 O is now 2.65 Å away), and lies 0.4 Å off the site, and one O atom has moved 1.0 Å towards the defect's site, and two O have formed a bond of 1.51 Å.", "At a charge of −4 it or the atoms near it can rearrange, but the best such structure that was found misses being stable by 0.19 eV where it comes nearest: it has 3 O at 1.79 to 2.22 Å, where Zr had 7 O at 2.05 to 2.27 Å (of which 4 O are now 2.66 to 3.66 Å away), and lies 1.4 Å off the site, and one O atom has moved 0.7 Å off its site.", "At a charge of −1 the defect can capture an electron from the conduction-band bottom, which frees 3.33 eV. The atoms then move, by 1.8 amu^½ Å in mass-weighted distance, and give 1.01 eV to phonons, so the emission peaks at 2.31 eV. Of that relaxation, 0.32 eV is the correction for the cell's size, mostly for the ions' polarisation beyond it. The motion and its forces are only those within the cell. By the forces that set off that motion, the phonons' mean energy is 69 meV, and so the Huang–Rhys factor is 15. That makes the band 0.62 eV wide at half its height in the cold, and 0.67 eV at 300 K. The two states' parabolas cross 1.3 eV up, which is the classical barrier to capture without light. Any error in HSE06's gap passes into these energies. Stiff modes rule the phonons' mean energy, so the Huang–Rhys factor is a lower bound. This isn't the light of a transition within Ni's own d or f shells, which wasn't calculated. In our tests of an earlier version of this method in GaN, emission peaks were 0.15 to 0.9 eV too low, or 4 to 26% of its gap.", "Where Ni has a partly filled d or f shell, its levels are less sure, since r²SCAN misplaces such a shell.", "O₂ is taken as no richer than at 1000 K and 1 bar, and all else is at 0 K. With the Fermi level less than 2.08 eV below the conduction-band bottom its energy is below zero, so it would form until it had pushed the Fermi level back.", "The size correction reaches 2.1 eV in the first supercell, so the energy at a charge of −4 is less sure. The level (−2/−3) lies inside r²SCAN's own conduction band, and would leave the gap if it moved with that edge to HSE06's. HSE06 often makes so wide a gap too narrow, by a few tenths of an eV or, in the widest, by over 2 eV, so levels may lie further from one edge or both than is given, and one just inside the true gap may be missed. The edges' error also passes into the formation energies of charged states, and of those with a shallow or localised carrier.", "At a charge of +2, some of the holes are in a bond between the host's own O atoms. In r²SCAN the lowest such bond that we found in the perfect crystal, calculated likewise, has its own level (+2/0) 0.51 eV above the valence-band top. To move two of the defect's holes into one far away would cost 0.77 eV at +2.", "The chemical potentials rest on energies at 0 K in r²SCAN, by our DFT code, of the elements, the host and any competing phases, each relaxed within its symmetry and searched for lower magnetic states in small cells. Those phases were picked from lists of known and predicted crystals by earlier calculations and learned potentials' estimates, so one may have been missed. Unmeasured cells that seem to be only the host with a little of the guest weren't counted."], "on HSE06": ["Our DFT code then relaxed the perfect cell and 15 of the defect's structures in HSE06, on the same lattice. The perfect cell's atoms moved by up to 0.01 Å, which gained 0.04 eV, and the defect's structures were given the same moves beforehand. The valence-band top and the gap of 5.29 eV are HSE06's by our DFT code for the crystal's own cell, whose atoms were relaxed likewise, but on a k-mesh and with its symmetry kept. That widened the gap by 0.08 eV.", "At each structure's end our DFT code searched for a lower electronic state, with the net spin free. The atoms were held in that search, so it can miss a state that is lower only once they have moved. At a charge of 0 the state that counts is that search's, with two unpaired electrons, and lies 0.24 eV below the state with four unpaired electrons from which the search began, which is part of its gain on relaxing.", "At a charge of +2 the defect was also relaxed from the structure and spin that it has in DD-RSH-CAM, which gave no clearly lower state that it holds tightly. At a charge of +1 the defect was also relaxed from the structure and spin that it has in DD-RSH-CAM, which gave no clearly lower state that it holds tightly. At a charge of 0 the defect was also relaxed from the structure and spin that it has in DD-RSH-CAM, which gave the state that counts, whose gain on relaxing is from there. At a charge of −1 the defect was also relaxed from the structure and spin that it has in DD-RSH-CAM, which gave no clearly lower state that it holds tightly.", "With r²SCAN, VASP also relaxed the states that are stable or nearly so in a larger supercell, of 144 atoms whose images lie 12.5 Å apart, and corrected them likewise. That changed their energies by +0.09 eV at +2, +0.10 eV at +1, +0.02 eV at 0, +0.06 eV at −1, +0.06 eV at −2, +0.09 eV at −3 and +0.09 eV at −4. HSE06 wasn't run in that cell, and its energies at those charges are given the same changes. Any other charge takes the change of the nearest one that was repeated.", "As the Fermi level rises through the gap, the defect's charge goes from +2 to +1, then −1, then −2, then −3. (+2/+1) lies 0.74 eV above the valence-band top and 4.54 eV below the conduction-band bottom. (+1/−1) lies 1.19 eV above the valence-band top and 4.09 eV below the conduction-band bottom. It takes more than one electron at once (negative U), and there the charge 0 lies 0.12 eV higher. (−1/−2) lies 1.38 eV above the valence-band top and 3.91 eV below the conduction-band bottom. (−2/−3) lies 5.17 eV above the valence-band top and 0.11 eV below the conduction-band bottom.", "Counting from the valence-band top, the study from r²SCAN's energies, in HSE06's gap of 5.21 eV on r²SCAN's structure, has (+2/0) at 0.90 eV; (0/−1) at 1.53 eV; (−1/−2) at 1.88 eV; (−2/−3) at 4.89 eV.", "At a charge of −2, with two unpaired electrons and 87% of the atoms' spin on one Ni, it has 6 O at 1.98 to 2.35 Å, where Zr had 7 O at 2.05 to 2.27 Å (of which 1 O is now 2.79 Å away), and lies 0.3 Å off the site. At a charge of −1, with one unpaired electron and 77% of the atoms' spin on one Ni, it has 6 O at 1.86 to 2.22 Å, where Zr had 7 O at 2.05 to 2.27 Å (of which 1 O is now 2.91 Å away), and lies 0.3 Å off the site. At a charge of −3, with one unpaired electron and 88% of the atoms' spin on one Ni, it has 4 O at 1.95 to 2.18 Å, where Zr had 7 O at 2.05 to 2.27 Å (of which 3 O are now 3.03 to 3.12 Å away), and lies 0.8 Å off the site. At a charge of +1, with one unpaired electron and 78% of the atoms' spin on one Ni, it has 5 O at 1.86 to 1.97 Å, where Zr had 7 O at 2.05 to 2.27 Å (of which 2 O are now 2.43 to 2.73 Å away), and lies 0.4 Å off the site, and one O atom has moved 1.1 Å off its site, and two O have formed a bond of 1.47 Å. At a charge of +2, it has 6 O at 1.85 to 1.98 Å, where Zr had 7 O at 2.05 to 2.27 Å (of which 1 O is now 2.62 Å away), and lies 0.4 Å off the site, and one O atom has moved 1.0 Å towards the defect's site, and two O have formed a bond of 1.46 Å.", "At a charge of −4 it can rearrange, but the best such structure that was found misses being stable by 0.66 eV where it comes nearest: it has 2 O at 1.79 to 1.84 Å, where Zr had 7 O at 2.05 to 2.27 Å (of which 5 O are now 2.29 to 3.70 Å away), and lies 1.4 Å off the site.", "The defect's own relaxation in HSE06 gained 0.07 eV at +2, 0.05 eV at +1, 0.29 eV at 0, 0.01 eV at −1, 0.02 eV at −2, 0.06 eV at −3 and 0.05 eV at −4.", "At a charge of −1 the defect can capture an electron from the conduction-band bottom, which frees 3.91 eV. The atoms then move, by 1.9 amu^½ Å in mass-weighted distance, and give 1.22 eV to phonons, so the emission peaks at 2.69 eV. Of that relaxation, 0.36 eV is the correction for the cell's size, mostly for the ions' polarisation beyond it. The motion and its forces are only those within the cell. By the forces that set off that motion, the phonons' mean energy is 73 meV, and so the Huang–Rhys factor is 17. That makes the band 0.70 eV wide at half its height in the cold, and 0.74 eV at 300 K. The two states' parabolas cross 1.5 eV up, which is the classical barrier to capture without light. Any error in HSE06's gap passes into these energies. Stiff modes rule the phonons' mean energy, so the Huang–Rhys factor is a lower bound. This isn't the light of a transition within Ni's own d or f shells, which wasn't calculated. This hybrid's light, as it's calculated here, wasn't checked against measurement.", "Where Ni has a partly filled d or f shell, its levels are less sure, since its starting structures and spins come from semilocal functionals, and a hybrid too can misplace such a shell. That near the conduction-band bottom, and at so high a charge, (−2/−3) may not lie in the gap at all, given the error of the correction for the cell's size.", "HSE06 often makes so wide a gap too narrow, by a few tenths of an eV or, in the widest, by over 2 eV, so levels may lie further from one edge or both than is given, and one just inside the true gap may be missed."], "on DD-RSH-CAM": ["Our DFT code then relaxed the perfect cell and 15 of the defect's structures in DD-RSH-CAM, on the same lattice. The perfect cell's atoms moved by up to 0.06 Å, which gained 0.17 eV, and the defect's structures were given the same moves beforehand. The valence-band top and the gap of 6.33 eV are DD-RSH-CAM's by our DFT code for the crystal's own cell, whose atoms were relaxed likewise, but on a k-mesh and with its symmetry kept. That widened the gap by 0.17 eV. DD-RSH-CAM's share of exact exchange falls from 100% at short range to 21% at long range, which is the inverse of the crystal's electronic permittivity, and is half way between at 0.3 Å. Where a band edge is made of d levels whose shell isn't full, DD-RSH-CAM's gap can be far too wide: by 1 to 3 eV in the monoxides from MnO to NiO (Liu et al., 2020, J. Phys.: Condens. Matter 32, 015502). In our tests it is 0.7 eV too wide in TiO₂, whose shell is empty, and in LiCoO₂, whose cobalt has no moment, it is 6.5 eV where HSE06 gives 4.2.", "At each structure's end our DFT code searched for a lower electronic state, with the net spin free. The atoms were held in that search, so it can miss a state that is lower only once they have moved. At a charge of +2 the state that counts is that search's, with four unpaired electrons, and lies 1.65 eV below the state with no net spin from which the search began, which is part of its gain on relaxing. At a charge of 0 the state that counts is that search's, with four unpaired electrons, and lies 2.14 eV below the state with no net spin from which the search began, which is part of its gain on relaxing. At a charge of −4 the state that counts is that search's, with opposed moments and no net spin, and lies 0.54 eV below the state with no net spin from which the search began, which is part of its gain on relaxing.", "At a charge of +2 the defect was also relaxed from the structure and spin that it has in HSE06, which gave no clearly lower state that it holds tightly. At a charge of +1 the defect was also relaxed from the structure and spin that it has in HSE06, which gave no clearly lower state that it holds tightly. At a charge of 0 the defect was also relaxed from the structure and spin that it has in HSE06, which gave no clearly lower state that it holds tightly. At a charge of −1 the defect was also relaxed from the structure and spin that it has in HSE06, which gave no clearly lower state that it holds tightly.", "With r²SCAN, VASP also relaxed the states that are stable or nearly so in a larger supercell, of 144 atoms whose images lie 12.5 Å apart, and corrected them likewise. That changed their energies by +0.09 eV at +2, +0.10 eV at +1, +0.02 eV at 0, +0.06 eV at −1, +0.06 eV at −2, +0.09 eV at −3 and +0.09 eV at −4. DD-RSH-CAM wasn't run in that cell, and its energies at those charges are given the same changes. Any other charge takes the change of the nearest one that was repeated.", "As the Fermi level rises through the gap, the defect's charge goes from +2 to +1, then −2. (+2/+1) lies 1.19 eV above the valence-band top and 5.13 eV below the conduction-band bottom. (+1/−2) lies 1.87 eV above the valence-band top and 4.46 eV below the conduction-band bottom. It takes more than one electron at once (negative U), and there the charge 0 lies 0.14 eV higher and −1 lies 0.20 eV higher.", "Counting from the valence-band top, the study from r²SCAN's energies, in HSE06's gap of 5.2 eV, has (+2/0) at 0.90 eV; (0/−1) at 1.53 eV; (−1/−2) at 1.88 eV; (−2/−3) at 4.89 eV. That puts (+2/0) 4.31 eV, (0/−1) 3.68 eV, (−1/−2) 3.33 eV and (−2/−3) 0.32 eV below HSE06's conduction-band bottom.", "At a charge of −2, with two unpaired electrons and 92% of the atoms' spin on one Ni, it has 6 O at 2.00 to 2.34 Å, where Zr had 7 O at 2.05 to 2.30 Å (of which 1 O is now 2.76 Å away). At a charge of +1, with three unpaired electrons and 80% of the atoms' spin on one Ni, it has 6 O at 1.86 to 2.33 Å, where Zr had 7 O at 2.05 to 2.30 Å (of which 1 O is now 2.80 Å away), and lies 0.5 Å off the site, and one O atom has moved 1.2 Å off its site, and two O have formed a bond of 1.44 Å. At a charge of +2, with four unpaired electrons and 60% of the atoms' spin on one Ni, it has 6 O at 1.94 to 2.02 Å, where Zr had 7 O at 2.05 to 2.30 Å (of which 1 O is now 2.68 Å away), and lies 0.5 Å off the site, and one O atom has moved 1.1 Å off its site, and two O have formed a bond of 1.44 Å.", "The defect's own relaxation in DD-RSH-CAM gained 1.80 eV at +2, 0.15 eV at +1, 2.23 eV at 0, 0.48 eV at −1, 0.05 eV at −2, 0.14 eV at −3 and 0.68 eV at −4.", "The following capture's numbers are only for information, and aren't settled, since one of its two states isn't counted as stable. At a charge of +1 the defect can capture an electron from the conduction-band bottom, which frees 4.32 eV. Its luminescence isn't settled, since a carrier has a wide orbital, which in so small a cell gains too much by exchange with itself, so these numbers are only for information. The atoms then move, by 5.5 amu^½ Å in mass-weighted distance, and give 4.17 eV to phonons, so the emission peaks at 0.16 eV. Of that relaxation, 0.26 eV is the correction for the cell's size, mostly for the ions' polarisation beyond it. The motion and its forces are only those within the cell. Any error in DD-RSH-CAM's gap passes into these energies. So this capture's relaxation may include a step from one well to another, which one pair of parabolas doesn't describe, and no phonon energy, Huang–Rhys factor, barrier or width is given. This capture is at the level (+1/0), 2.00 eV above the valence-band top and 4.32 eV below the conduction-band bottom. That isn't among the levels above, since the state at a charge of 0 misses being stable by 0.14 eV where it comes nearest. In that state, with four unpaired electrons and 60% of the atoms' spin on one Ni, it has 6 O at 1.92 to 2.11 Å, where Zr had 7 O at 2.05 to 2.30 Å (of which 1 O is now 2.85 Å away), and lies 0.3 Å off the site.", "Where Ni has a partly filled d or f shell, its levels are less sure, since its starting structures and spins come from semilocal functionals, and a hybrid too can misplace such a shell.", "The search can miss holes that are trapped on separate anions, and the hybrid was given a further start for them only where its notes say so, on one choice of atoms. So a state with several holes may lie lower than any here, by some tenths of an eV or more, which would move or add levels on the valence band's side."]}, "run_times": ["HSE06 single point, with a search for lower states, in our DFT code (72 atoms): 16 s on one H200.", "HSE06 relaxation, with a search for lower states, in our DFT code (72 atoms): 21 s on one H200.", "HSE06 band edges of the host in our DFT code (12 atoms): 12 s on 16 vCPUs (AMD EPYC).", "HSE06 relaxation of the host's own cell in our DFT code (12 atoms): 41 s on 8 vCPUs (AMD EPYC).", "HSE06 band edges of the host in our DFT code (12 atoms): 31 s on 8 vCPUs (Intel Xeon).", "HSE06 relaxation, with a search for lower states, in our DFT code, 15 runs (72 atoms): 589 to 6,993 s each on 8 vCPUs (AMD EPYC, Intel Xeon).", "DD-RSH-CAM single point, with a search for lower states, in our DFT code (72 atoms): 27 s on one H200.", "DD-RSH-CAM relaxation, with a search for lower states, in our DFT code (72 atoms): 20 s on one H200.", "DD-RSH-CAM band edges of the host in our DFT code (12 atoms): 20 s on 16 vCPUs (AMD EPYC).", "DD-RSH-CAM relaxation of the host's own cell in our DFT code (12 atoms): 230 s on 8 vCPUs (Intel Xeon).", "DD-RSH-CAM band edges of the host in our DFT code (12 atoms): 51 s on 8 vCPUs (AMD EPYC).", "DD-RSH-CAM relaxation, with a search for lower states, in our DFT code, 15 runs (72 atoms): 2,076 to 12,238 s each on 8 vCPUs (AMD EPYC, Intel Xeon).", "HSE06 single point, with a search for lower states, in our DFT code (72 atoms): 791 s on 8 vCPUs (Intel Xeon).", "DD-RSH-CAM single point, with a search for lower states, in our DFT code (72 atoms): 3,316 s on 8 vCPUs (Intel Xeon).", "HSE06 single point of a reference in our DFT code, 2 runs (1 to 2 atoms): 41 to 104 s each on 8 vCPUs (AMD EPYC).", "r²SCAN single point, with a search for lower states, in our DFT code, 6 runs (72 atoms): 59 to 289 s each on 8 vCPUs (AMD EPYC, Intel Xeon).", "r²SCAN single point of a reference in our DFT code, 2 runs (1 to 2 atoms): 5 to 8 s each on 8 vCPUs (AMD EPYC).", "G₀W₀ of the host in our DFT code (12 atoms): 22 s on 16 vCPUs (AMD EPYC).", "G₀W₀ of a doped supercell in our DFT code, 2 runs (72 atoms): 83 to 153 s each on 16 vCPUs (Intel Xeon)."]}